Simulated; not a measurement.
{"formula": "ZrAuIn", "space_group": "F-43m", "property": "point defect", "of": {"defect": "Ge on In's site"}, "method": {"name": "r²SCAN supercell at one k-point, searched from several starting structures in PBEsol, corrected for its size, and set against HSE06's band edges", "program": "VASP 6.6.1, with our DFT code for the band edges and the permittivity, and pydefect 0.10.1 for the correction"}, "notes": ["Charges from +1 to −1 were calculated, in a supercell of 48 atoms whose images lie 11.2 Å apart. There, at one mean-value k-point, away from Γ, VASP relaxed ten defect structures with PBEsol, and then, with r²SCAN, the best at each charge that the defect held. A relaxation stops, often at its first step in the second functional, once it is predicted to gain under 4 meV more in the first or 8 meV in the second, and that gain is counted. One that runs out of steps may have up to 50 meV left. The size correction (after Kumagai and Oba) uses a static permittivity of 24.", "Only the nearest neighbours are listed, so longer bonds may be left out.", "The remaining notes are on the crystal's structure and ground state.", "In an intermetallic compound, boride, carbide or silicide of a transition metal, the gap in r²SCAN can be too wide as well as too narrow.", "With spin–orbit coupling a gap in r²SCAN is usually too narrow, so it needn't be nearer the real one than the gap without."], "caution": "Some of these results are doubtful; see the notes after them.", "structure": {"cell": {"a": 6.467}, "sites": [["Zr", "4a", 0, 0, 0], ["Au", "4c", 0.25, 0.25, 0.25], ["In", "4b", 0.5, 0.5, 0.5]], "relaxed_in": "r²SCAN", "starting_structure": "a calculated one from the Materials Project"}, "values": {"host_band_gap_eV": 0.68, "stable_charges": [1, 0], "transition_levels": [{"charges": "+1/0", "above_valence_band_eV": 0.67, "below_conduction_band_eV": 0.01, "kind": "shallow donor"}], "formation_energy_with_fermi_level_at_valence_band_top_eV": {"+1": 0.04, "0": 0.71}, "formation_energy_with_fermi_level_in_mid_gap_eV": 0.38, "growth_for_these_energies": {"favours_the_defect": "most", "chemical_potentials_from_elements_at_0_K_eV": {"Ge": -0.57, "In": -0.29}, "in_equilibrium_with": ["solid AuIn₂ from the Materials Project", "solid ZrAu₂ from the Materials Project", "solid Zr₅Ge₄ from the Materials Project"]}}, "ground_state": {"method": "r²SCAN", "program": "our DFT code", "energy_above_hull_meV_per_atom": 0, "magnetic_order": "none"}, "notes_on_the_results": {"notes": ["Aligned by the mean electrostatic potential, HSE06's valence-band top lies 0.16 eV below r²SCAN's, and its conduction-band bottom 0.07 eV below r²SCAN's, whose gap is 0.59 eV with the supercell's settings. These values leave out spin–orbit coupling, which narrows the ground state's gap by 0.12 eV. Unless it is said below, a deep level stays put while those edges move, so its depth changes by that edge's shift.", "The level (+1/0) is shallow: no deeper state of its electron was found by a search that began in PBEsol, and a hydrogen-like model with a calculated band mass of 0.4 free-electron masses binds it by under 0.01 eV.", "At a charge of +1, it has 4 Au at 2.74 Å and 6 Zr at 3.23 Å, where In had 4 Au at 2.80 Å and 6 Zr at 3.23 Å.", "At a charge of −1 the extra electrons spread widely from each of the search's usual starting structures that settled in PBEsol, whose conduction band lies too low. So four distorted starting structures were relaxed again at a k-point where that band lies 0.55 eV higher. None gave a settled structure with those electrons localised in the gap. A DX centre isn't ruled out."], "on_the_method": {"known_error": "Twenty donors' levels were 0.15 eV from measured ones on average, but the seven deeper than 0.1 eV were 0.4 off and the worst 1.4; formation energies were 0.5 eV off for Schottky and Frenkel pairs, nearly all in halides, and a like calculation of neutral oxygen vacancies was 0.8 eV off."}}, "run_times": {"this_property": ["Our DFT code, r²SCAN single point (3 atoms, 5×5×5 k-mesh): 4 s on 4 vCPUs (AMD EPYC).", "Our DFT code, HSE06 single point with band energies (3 atoms, 6×6×6 k-mesh, bands at 1 k-point): 14 s on 16 vCPUs (AMD EPYC).", "Our DFT code, r²SCAN single point with band energies (3 atoms, 7×7×7 k-mesh, bands at 4 k-points): 5 s on 4 vCPUs (AMD EPYC).", "Our DFT code, r²SCAN DFPT Γ-point phonons, permittivity and Born charges with their ground state (3 atoms, 8×8×8 k-mesh, further k-points of its own for the field's response): 15 s on 4 vCPUs (Intel Xeon 6975P-C).", "pydefect, finite-size charge corrections, 9 runs: 2 s each on 4 vCPUs (AMD EPYC), summing to 18 s.", "Its runs, timed or not, include those on the perfect crystal, and any on an element, but not those behind its hull of competing phases."]}}